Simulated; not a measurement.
{"formula": "Ba2CaInTe5", "space_group": "Cmc2_1", "property": "relaxed structure and formation energy", "method": {"name": "r²SCAN+rVV10", "program": "dft"}, "notes": ["A learned potential took the relaxation's first steps, and DFT finished it. No distortion of lower symmetry was looked for, except any that an order of spins or orbitals brings, so the crystal may be unstable against one.", "The values with spin–orbit coupling rest on a further run, with no atom moved. All the others leave it out.", "The hull is built from a list of measured and predicted phases of these elements, in the same method. Most of those were relaxed by a learned potential and then loosely by DFT, which in a few left the potential's cell as it was.", "The states at the Fermi level are averaged over about 0.1 eV.", "A label such as Ba1 counts that element's sites, in the structure's order.", "The formation energy is relative to bcc Ba, fcc Ca, fcc In and trigonal Te.", "Our list of phases has no other structure of this formula, so none was compared."], "values": {"formation_energy_eV_per_atom": -1.426, "energy_above_hull_meV_per_atom": 84, "cohesive_energy_eV_per_atom": 3.85, "band_gap_eV": 0.0, "states_at_fermi_level_per_eV_per_atom": 0.53, "unenhanced_sommerfeld_coefficient_mJ_per_K2_per_mol_of_atoms": 1.24, "density_g_per_cm3": 5.43, "volume_Å3_per_atom": 36.27, "magnetic_order": "none", "formation_energy_with_spin_orbit_eV_per_atom": -1.434, "band_gap_with_spin_orbit_eV": 0.0, "states_at_fermi_level_with_spin_orbit_per_eV_per_atom": 0.43, "dimensions_of_bonding": 3, "is_polar": true, "nearest_neighbours_Å": {"In–Te": 2.74, "Ca–Te": 3.09, "Ba–Te": 3.44}, "neighbours": {"Ba1": "8 Te at 3.44 to 3.88 Å", "Ba2": "8 Te (7 at 3.49 to 3.66 and 1 at 4.10 Å) [1 more Te at 4.83 Å]", "Ca": "6 Te at 3.09 to 3.29 Å [CaTe₆ octahedron, angles 81 to 95°]", "In": "4 Te (1 at 2.74, 2 at 2.84 and 1 at 2.86 Å) [InTe₄ tetrahedron, angles 96 to 118°]", "Te1": "2 In at 2.84 Å (108° apart), 1 Ca at 3.29 Å and 2 Ba at 3.88 and 4.10 Å", "Te2": "2 Ca at 3.13 Å (95° apart) and 3 Ba (2 at 3.50 and 1 at 3.60 Å)", "Te3": "1 In at 2.86 Å, 2 Ca at 3.21 Å and 3 Ba at 3.66 Å", "Te4": "1 Ca at 3.09 Å and 4 Ba (2 at 3.44 and 2 at 3.49 Å)", "Te5": "1 In at 2.74 Å and 4 Ba (2 at 3.50 and 2 at 3.55 Å)"}, "shortest_distances_of_other_pairs_Å": {"Ca–In": 3.95}, "lowest_mixture_of_other_formulas": [{"formula": "BaIn2Te4", "space_group": "Cccm", "share_of_atoms": 0.389, "formation_energy_eV_per_atom": -0.959, "structure_is_from": "the Materials Project"}, {"formula": "BaTe", "space_group": "Fm-3m", "share_of_atoms": 0.222, "formation_energy_eV_per_atom": -2.114, "structure_is_from": "the Materials Project"}, {"formula": "CaTe", "space_group": "Fm-3m", "share_of_atoms": 0.222, "formation_energy_eV_per_atom": -1.927, "structure_is_from": "the Materials Project"}, {"formula": "BaTe2", "space_group": "I4/mcm", "share_of_atoms": 0.167, "formation_energy_eV_per_atom": -1.433, "structure_is_from": "the Materials Project"}], "energy_above_that_mixture_meV_per_atom": 84}, "structure": {"cell": {"a": 4.595, "b": 20.158, "c": 14.097}, "sites": [["Ba", "4a", 0, 0.1199, 0], ["Ba", "4a", 0, 0.1278, 0.3659], ["Ca", "4a", 0, 0.2098, 0.6698], ["In", "4a", 0, 0.4389, 0.2513], ["Te", "4a", 0, 0.0483, 0.634], ["Te", "4a", 0, 0.2978, 0.0196], ["Te", "4a", 0, 0.3072, 0.3268], ["Te", "4a", 0, 0.3628, 0.68], ["Te", "4a", 0, 0.4969, 0.9228]], "relaxed_in": "r²SCAN+rVV10", "before_relaxation": {"source": "a calculated one from the Alexandria database", "space_group": "Cmc2_1", "cell": {"a": 4.634, "b": 20.598, "c": 14.189}, "sites": [["Ba", "4a", 0, 0.1196, 0], ["Ba", "4a", 0, 0.1279, 0.366], ["Ca", "4a", 0, 0.2103, 0.6687], ["In", "4a", 0, 0.4375, 0.2488], ["Te", "4a", 0, 0.0516, 0.6293], ["Te", "4a", 0, 0.2963, 0.0178], ["Te", "4a", 0, 0.3076, 0.3265], ["Te", "4a", 0, 0.3611, 0.6798], ["Te", "4a", 0, 0.4974, 0.9202]]}}, "notes_on_the_results": {"notes": ["Through its 8 Te, Ba1 shares faces with 3 Ba, edges with 3 Ba, 3 Ca and 2 In, and corners with 4 Ba, 3 Ca and 2 In. Through its 8 Te, Ba2 shares faces with 3 Ba and 1 Ca, edges with 3 Ba and 2 Ca, and corners with 4 Ba, 2 Ca and 5 In. Through its 6 Te, Ca shares a face with 1 Ba, edges with 5 Ba, 2 Ca and 2 In, and corners with 5 Ba. Through its 4 Te, In shares edges with 2 Ba and 2 Ca, and corners with 7 Ba and 2 In (In–Te–In 108°).", "No lower state came from starting with parallel or opposed spins. The first, coarse run had moments, which died in the relaxation."], "on_the_method": {"known_error": "On compounds with a large volume per atom in our tests, it missed measured formation enthalpies by 0.06 eV per atom and volumes by 1.7% on average. Its competing phases and elements may have used any of our builds. Put on one zero, their energies agreed within 0.13 meV per atom in nine of ten, but about one magnetic run in fifty ended in another state."}}, "run_times": {"relaxation_and_ground_state": ["The learned potential PET-MAD, first guess at the structure, which DFT may not use (18 atoms): 15 s on 4 vCPUs (AMD EPYC).", "r²SCAN+rVV10 single point (18 atoms, 20 k-points, spin-polarised): 72 s on 4 vCPUs (Intel Xeon).", "r²SCAN+rVV10 single point, 8 runs (light settings): from 21 s (18 atoms, 81 k-points) to 80 s (36 atoms, 40 k-points, spin-polarised) on 16 vCPUs (Intel Xeon), summing to 6.9 min.", "r²SCAN+rVV10 relaxation, 3 runs (18 atoms): from 50 s (144 k-points, 2 steps) to 2.6 min (81 k-points, spin-polarised, 8 steps) on 16 vCPUs (Intel Xeon), summing to 5.8 min.", "r²SCAN+rVV10 single point with band energies (18 atoms, 80 k-points, bands at 99 k-points): 91 s on 16 vCPUs (Intel Xeon).", "r²SCAN+rVV10 single point with density of states (18 atoms, 40 k-points, 320-point k-mesh for the density of states): 44 s on 16 vCPUs (Intel Xeon).", "r²SCAN+rVV10+SOC single point with density of states (18 atoms, 40 k-points, 320-point k-mesh for the density of states): 2.6 min on 16 vCPUs (Intel Xeon).", "Together these used 4.8 vCPU-hours."]}}